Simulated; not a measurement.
{"formula": "La4Pt2Au", "space_group": "I4_1/amd", "property": "orbital make-up of the electronic states", "method": {"name": "r²SCAN, with Löwdin's projections of the states", "program": "our DFT code", "known_error": "In our tests on 61 crystals, our DFT code and VASP agreed within 0.05 eV on a centre and 1 point on a share nine times in ten, but another choice of orbitals often changes a share by 10 to 60% of itself, and typically moves a centre by 0.1 eV, or by 0.3 for an early metal's d and 0.7 for a metal's p."}, "notes": ["Our DFT code projects the states on free atoms' orbitals, made orthogonal by Löwdin's method, and our own script averages over energy, so counts and shares are approximate.", "A shell's centre is the mean energy of the middle 80% of its filled states, over all its element's atoms, and its marks are the means around their 10% and 90% points. Its count includes its share of the bonds, so a formally empty shell has one too.", "Energies are from the Fermi level, and states are counted down to −12 eV, or −17 for La 5d. A shell may have gaps between its marks, so its centre is a mean and needn't be a level. Weight in a distant band can pull a mark far out, and the centre too.", "Densities of states are of both spins, and are converged to about 5%, except beside narrow peaks and in dips. Those at the Fermi level are averaged over about 0.1 eV, so beside a steep edge they take in its tail.", "The rest of the states lies in shells that aren't named, such as most elements' outer s, or in no orbital, as between the atoms. Most metals' empty p shells aren't projected on, so their neighbours' counts and shares take in part of that weight.", "The d shell of La is wide enough to take in part of the neighbours' states, so its weight in the filled states and at the Fermi level can be too high.", "The f shell of La is empty in the free atom, so its count is mixed in from other states, and its weight in the filled states and at the Fermi level depends much on the projection.", "These states are calculated without spin–orbit coupling, which would split Au 5d and Pt 5d."], "values": {"filled_shells": {"La 5d": {"electrons_per_atom": 2.1, "centre_eV": -2.26, "lower_mark_eV": -4.7, "upper_mark_eV": -0.2}, "La 4f": {"electrons_per_atom": 0.2, "centre_eV": -2.48, "lower_mark_eV": -4.5, "upper_mark_eV": -0.2}, "Pt 5d": {"electrons_per_atom": 8.9, "centre_eV": -3.75, "lower_mark_eV": -4.2, "upper_mark_eV": -3.3}, "Au 5d": {"electrons_per_atom": 9.5, "centre_eV": -5.11, "lower_mark_eV": -5.3, "upper_mark_eV": -4.7}}, "states_at_the_fermi_level_per_eV_per_atom": 1.09, "mean_states_per_eV_per_atom_in_ranges_from_the_fermi_level": {"−1.5 to 0 eV": 0.65, "−0.3 to 0 eV": 0.77, "0 to 0.3 eV": 0.94, "0 to 1.5 eV": 1.34}, "shares_at_the_fermi_level_percent": {"La 5d": 68, "La 4f": 8, "Pt 5d": 3, "Au 5d": 1, "the rest": 20}, "states_at_the_fermi_level_per_eV_per_atom_of_its_element": {"La 5d": 1.3, "La 4f": 0.15, "Pt 5d": 0.13, "Au 5d": 0.067}}, "structure": {"origin_choice": 2, "cell": {"a": 9.512, "c": 9.522}, "sites": [["La", "16h", 0, 0.0606, 0.7043], ["Pt", "8c", 0, 0, 0], ["Au", "4b", 0, 0.25, 0.375]], "relaxed_in": "r²SCAN", "starting_structure": "a calculated one from the Alexandria database"}, "ground_state": {"method": "r²SCAN", "program": "our DFT code", "energy_above_hull_meV_per_atom": 80, "magnetic_order": "none"}, "notes_on_the_results": {"notes": ["Within 1.5 eV of the Fermi level the density of states, per eV and atom and averaged over about 0.1 eV, is highest (2.04) at +1.15 eV. Within 1.5 eV of the Fermi level it is lowest (0.28) at the lower end of that range."]}, "run_times": {"this_property": ["Our DFT code, r²SCAN single point with density of states (14 atoms, 6×6×6 k-mesh, 10×10×10 k-mesh for the density of states): 82 s on 16 vCPUs (Intel Xeon)."]}}